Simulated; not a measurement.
{"formula": "SiTe2", "space_group": "I-42d", "property": "lattice thermal conductivity", "of": {"temperature_K": 600}, "method": {"name": "the phonons' Boltzmann equation with three-phonon, four-phonon and isotope scattering, and wave-like tunnelling between branches, on forces from r²SCAN+rVV10", "program": "The DFT code, phono3py 4.13 and FourPhonon 1.3, with our own scripts for the force constants", "known_error": "In our test of r²SCAN near 300 K on 44 crystals that are bonded in three dimensions, it lay typically 13% above single crystals' measured values and 50% above polycrystals', and one in ten was off by a factor of 2."}, "notes": ["The conductivity is a mean over directions, for the perfect lattice as it is at 0 K, whether or not that survives to this temperature.", "The force constants were fitted to the forces in 156 randomly displaced supercells, with Born charges found by perturbation theory with r²SCAN.", "The strongest bonds set the cubic forces' share, which says little of a loosely held atom.", "The carriers' medians are weighted by the heat that each mode carries, and that of the free path needn't be the product of the other two. These medians follow whichever modes still carry the heat, so more scattering can raise them.", "Branches are counted from the lowest at each wavevector.", "The phonons' mesh has 2,366 wavevectors, and a listed mode's share of the heat is that of all its equivalent wavevectors together. The modes nearest Γ also stand for the longer waves that the mesh misses, so their shares, and those of the lowest frequencies, depend on the mesh. The four-phonon rates are sampled at random, so the lifetime and share of a mode that is scattered mostly that way can be far off.", "Tunnelling between branches is in the conductivity, and is left out of the shares of the heat and of the medians.", "The grains' walls are taken to scatter every phonon. The values by axis within one grain have the bulk crystal's tunnelling.", "Wavevectors q are in the reciprocal axes of the conventional cell.", "The values leave out spin–orbit coupling.", "The remaining notes are on the crystal's structure and ground state.", "Without spin–orbit coupling, a narrow gap in r²SCAN+rVV10 of a compound of Sb, Te, Hg or Tl can be too wide as well as too narrow.", "With spin–orbit coupling a gap in r²SCAN+rVV10 is usually too narrow, so it needn't be nearer the real one than the gap without."], "values": {"conductivity_W_per_m_K": 1.5, "conductivity_by_axis_W_per_m_K": {"a": 1.4, "b": 1.4, "c": 1.7}, "isotopically_pure_conductivity_W_per_m_K": 1.6, "conductivity_in_100_nm_grains_W_per_m_K": 1.3, "conductivity_by_axis_within_one_100_nm_grain_W_per_m_K": {"a": 1.2, "b": 1.2, "c": 1.4}, "frequency_below_which_heat_is_carried_in_100_nm_grains_cm-1": {"50%": 39, "90%": 116}, "percent_of_heat_by_the_lowest_three_branches_in_100_nm_grains": 63, "lattice_thermal_diffusivity_mm2_per_s": 1.3, "isochoric_heat_capacity_MJ_per_m3_K": 1.22, "heat_carriers": {"median_free_path_nm": 13, "median_speed_km_per_s": 1.4, "median_lifetime_ps": 9.5, "percent_of_heat_capacity_that_carries_half_the_heat": 3.3}, "frequency_below_which_heat_is_carried_cm-1": {"50%": 35, "90%": 104}, "percent_of_heat_by_frequency_cm-1": {"0 to 50": 68, "50 to 100": 22, "100 to 150": 4, "150 to 200": 0, "200 to 250": 0, "250 to 300": 0, "300 to 350": 3, "over 350": 4}, "percent_of_heat_by_branch": {"1": 32, "2": 19, "3": 18, "4": 3, "5": 4, "6": 5, "7 to 18": 19}, "modes_that_carry_the_most_heat": [{"branch": 3, "at": "q = (0, 0, 1/7)", "equivalent_wavevectors": 2, "frequency_cm-1": 12, "speed_km_per_s": 2.5, "lifetime_ps": 120, "percent_of_heat": 2.1}, {"branch": 3, "at": "q = (1/13, 0, 0)", "equivalent_wavevectors": 4, "frequency_cm-1": 12, "speed_km_per_s": 2.9, "lifetime_ps": 44, "percent_of_heat": 1.5}, {"branch": 3, "at": "q = (1/13, 0, 1/7)", "equivalent_wavevectors": 8, "frequency_cm-1": 20, "speed_km_per_s": 3.1, "lifetime_ps": 17, "percent_of_heat": 1.3}, {"branch": 1, "at": "q = (2/13, 1/13, 1/7)", "equivalent_wavevectors": 16, "frequency_cm-1": 14, "speed_km_per_s": 2.0, "lifetime_ps": 27, "percent_of_heat": 1.3}, {"branch": 2, "at": "q = (1/13, 0, 0)", "equivalent_wavevectors": 4, "frequency_cm-1": 9, "speed_km_per_s": 2.2, "lifetime_ps": 58, "percent_of_heat": 1.1}, {"branch": 1, "at": "q = (1/13, 0, 1/7)", "equivalent_wavevectors": 8, "frequency_cm-1": 8, "speed_km_per_s": 1.2, "lifetime_ps": 87, "percent_of_heat": 1.1}, {"branch": 1, "at": "q = (1/13, 0, 0)", "equivalent_wavevectors": 4, "frequency_cm-1": 5, "speed_km_per_s": 1.3, "lifetime_ps": 150, "percent_of_heat": 1.0}, {"branch": 3, "at": "q = (2/13, 1/13, 1/7)", "equivalent_wavevectors": 16, "frequency_cm-1": 31, "speed_km_per_s": 2.7, "lifetime_ps": 12, "percent_of_heat": 0.9}], "heat_capacity_weighted_anharmonic_linewidth_percent_of_frequency": 1.8, "cubic_forces_at_classical_thermal_displacements_percent_of_harmonic": 24, "four_phonon_percent_of_heat_carrying_phonons_scattering": 16, "tunnelling_percent_of_conductivity": 5}, "structure": {"cell": {"a": 6.337, "c": 9.912}, "sites": [["Si", "4a", 0, 0, 0], ["Te", "8d", 0.2403, 0.25, 0.125]], "relaxed_in": "r²SCAN+rVV10", "starting_structure": "a calculated one from the Open Quantum Materials Database"}, "ground_state": {"method": "r²SCAN+rVV10", "program": "dft", "energy_above_hull_meV_per_atom": 3, "magnetic_order": "none"}, "notes_on_the_results": {"notes": ["The conductivity would be 21% higher without four-phonon scattering, and 1% higher in the relaxation-time approximation.", "Our own correction for the longest sound waves, which phono3py's mesh samples poorly, gives 5% of the conductivity.", "Tunnelling isn't calculated again for the mean values without four-phonon scattering, with one isotope of each element and in grains, but is held at 0.07 W/(m K).", "By the fitted force constants, the lowest optical mode at Γ is 50 cm⁻¹, with 98% of its kinetic energy on Te; and the lowest mode of the waves that double the cell, at q = (1/2, 0, 1/2), is 30 cm⁻¹, with 91% of its kinetic energy on Te. Under 40 cm⁻¹ the fit can be off by tens of cm⁻¹, and can hide a weak instability.", "A separate calculation of its harmonic spectrum, by frozen waves, found no imaginary mode at its own wavevectors."]}, "run_times": {"this_property": ["Drawing of randomly displaced supercells: 1 s on 4 vCPUs (Intel Xeon).", "r²SCAN+rVV10 single point, 102 runs: from 7 s (30 atoms, 6 k-points) to 19 s (30 atoms, 12 k-points) on 16 vCPUs (AMD EPYC), summing to 18 min.", "r²SCAN+rVV10 single point, 58 runs: from 15 s (18 atoms, 12 k-points) to 27 s (24 atoms, 9 k-points) on 4 vCPUs (AMD EPYC), summing to 19 min.", "r²SCAN DFPT permittivity and Born charges with their ground state (6 atoms, 75 k-points, further k-points of its own for the field's response): 46 s on 4 vCPUs (AMD EPYC).", "phono3py and FourPhonon, phonon Boltzmann transport with three-phonon scattering and randomly sampled four-phonon processes, after a fit of force constants to given forces (6 atoms, 2,366 three-phonon q-points): 2.8 min on 16 vCPUs (AMD EPYC).", "Together these used 6.8 vCPU-hours."]}}